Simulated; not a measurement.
{"formula": "Sc6Mg5Bi", "space_group": "Cmmm", "property": "magnetic moments under pressure", "method": {"name": "r²SCAN, from cells of slightly less and more volume with the shape and atoms relaxed, at 0 K", "program": "dft", "known_error": "In our tests of r²SCAN on three strongly magnetic metals, the net moment's fall with pressure was within 12% of the measured one in two of them, but three times too small in YFe₂, and in 29 crystals whose d ln m/d ln V was 1 or more, another meta-GGA found no magnetic order in half, and typically differed by a factor of two in the rest."}, "notes": ["The values leave out spin–orbit coupling."], "caution": "The crystal's structure or ground state is in some doubt; see the notes after the results.", "values": {"log_moment_slope_with_log_volume": 2.03, "hydrostatic_bulk_modulus_GPa": 53.9}, "structure": {"cell": {"a": 5.162, "b": 15.501, "c": 6.96}, "sites": [["Sc", "4k", 0, 0, 0.2486], ["Sc", "8n", 0, 0.3313, 0.2434], ["Mg", "2b", 0.5, 0, 0], ["Mg", "4i", 0, 0.1641, 0], ["Mg", "4j", 0, 0.1736, 0.5], ["Bi", "2c", 0.5, 0, 0.5]], "relaxed_in": "r²SCAN", "starting_structure": "a calculated one from the Alexandria database"}, "ground_state": {"method": "r²SCAN", "program": "dft", "energy_above_hull_meV_per_atom": 34, "magnetic_order": "antiferromagnetic"}, "notes_on_the_results": {"notes": ["With 2% less and more volume (steps of 0.02 in ln V), and the shape and atoms relaxed, in the same magnetic order, the pressure changes by +1.12 and −1.03 GPa, which is a bulk modulus of 53.9 GPa. Each 1% of volume changes a by 0.39%, b by 0.40% and c by 0.21%.", "The integral of the spin density's size, which is 0.22 μB per atom, changes by −4.05% when squeezed and by +4.07% when stretched, so d ln m/d ln V is 2.03.", "The remaining notes are on the crystal's structure and ground state.", "DFT often gives a metal weak moments that the real one lacks, so this one's may not be real.", "In its magnetic order, a distortion strains the crystal by up to 1.6% and shifts atoms by up to 0.03 Å, which is averaged out in the structure that is given."]}, "run_times": {"this_property": ["r²SCAN relaxation in a fixed cell, 7 runs (24 atoms, 160 k-points, spin-polarised): from 50 s (1 step) to 3.5 min (3 steps) on 16 vCPUs, summing to 10 min."]}}